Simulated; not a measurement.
{"material": "amorphous SiO₂/largely crystalline HfO₂ with an oxide layer of Gd", "family": "dipole layers between amorphous silica and largely crystalline hafnia", "design": {"dopant": "Gd", "codopant": null, "share": 50}, "added_cations_1e14_per_cm2": {"Gd": 7.26}, "method": "Learned potentials made this structure. NEP89 quenched the two films, and PET-MAD relaxed them, and then, with every mass set to 25 u, melted the middle of the stack at 5000 K, held it at 3200 K for 4.5 ps, cooled it to 1400 K in 9 ps and then to 100 K, and relaxed it. r²SCAN in VASP at 420 eV (PAW, Γ point, dipole correction) then relaxed it for up to 12 steps, towards 0.12 eV/Å. Atoms tagged 0 stayed where the potentials put them, and those tagged 2 moved as one body. A threshold shift is the vacuum step of a blank, which is the same stack with a layer of HfO₂, less this stack's. The learned potential is poor for open 4f shells, so it melted Y in place of Gd, and only the DFT relaxation tells the two apart. There Gd is trivalent, with its 4f electrons held in the core, so their levels are left out of the gap. Our DFT code has no PAW file of Eu, Gd or Yb with 4f in the core, so VASP calculated these cells. The undoped ones are our DFT code's.", "check_against_measurements": "This method missed its check: for six elements, differences between mean shifts were 0.32 V off, where 0.25 was allowed and predicting no change gives 0.44. That supports a large change's direction, and not its size. The other quantities are unchecked. Measured with Gd alone, in other stacks: about −0.35 V from a cap of unknown dose, though +0.11 V without the gate's silicon overlayer (Caraveo-Frescas et al., Applied Physics Letters, 2012).", "limits": "There is no silicon channel, gate metal or fixed charge, and the layer was put at the interface by hand. The potentials have no explicit long-range electrostatics. PET-MAD's energies favour large dipoles more than r²SCAN's do, so it probably exaggerates differences between layers. The slab's free faces can set its gap. The melt's height is fixed by an assumed volume for each oxide, which the added thickness mostly repeats.", "note": "This is one small glass. Its step scatters from glass to glass by 0.6 to 1.2 V, depending on the layer, so only the mean of many is a prediction. A state's shares are of its weight inside VASP's PAW spheres, and another division would give other shares.", "zero_of_the_shifts": "The blank only adds HfO₂ to HfO₂, which should shift nothing, yet its vacuum step lies 0.26 ± 0.05 V from that of the stack with no layer, for an unknown cause. So the zero of these shifts is unsure by about that much, and those from the blank were mostly more negative than the measured ones.", "threshold_shift_of_all_cells_V": {"mean": -0.396, "standard_error": 0.07, "cells": 127, "mean_from_the_stack_with_no_layer": -0.132}, "r2SCAN": {"vacuum_step_hafnia_less_silica_eV": -0.65, "slab_gap_eV": 3.764, "highest_filled_state_shares": {"Si": 0.01, "O": 0.91, "Hf": 0.07, "Gd": 0.02}, "lowest_empty_state_shares": {"Si": 0.23, "O": 0.33, "Hf": 0.03, "Gd": 0.41}, "threshold_shift_V": -1.145, "largest_force_left_eV_per_angstrom": 0.358, "dopants": {"Gd": {"effective_coordination_number": 5.0, "oxygen_bond_angstrom": 2.287, "share_of_its_oxygens_on_Si": 0.26, "share_of_its_oxygens_on_Hf": 0.7}}, "Si_O_Si_bridges": 43, "oxygens_on_one_Si": 10, "O_O_bonds": 0}, "structure_from_the_learned_potentials": {"cell_angstrom": [10.5, 10.5, 29.0], "elements": "Si O O Si O O Si O O O O O O O O O O O Si Si O Si O O O O Si Si O O Si O O Si Si O Si O Si Si O O O O Si Si O O O O O O O Si Si O O O Si Si Si O O Si O O O Si O O O Si O O O O Hf O O O O Hf O O O O Hf O O O O O O Hf O Hf O O Hf O O O O Hf Hf Hf Hf Hf O Hf Hf Hf Hf O Hf Hf Hf O Hf O O O O Hf O Hf O O O O O O O O O O Hf O O Hf O Hf O O Gd O O O Gd O Gd O Gd O Gd O Gd O O O O O Gd Gd", "tags": "00100110100011011001000010011011101100100111100001101101110010010111010111121121111211222212122221221222112121112122112211122111221212221122211211111111111111111111", "positions_angstrom": [[9.808, 4.388, 5.901], [6.827, 3.411, 7.695], [8.122, 4.734, 12.235], [0.954, 9.727, 6.348], [6.502, 7.398, 5.352], [4.863, 6.714, 9.82], [2.973, 4.523, 9.095], [2.878, 5.903, 8.257], [8.795, 7.843, 9.612], [0.759, 0.532, 5.362], [5.803, 4.938, 5.904], [9.678, 7.114, 7.356], [4.871, 5.787, 12.486], [4.189, 1.808, 11.713], [9.866, 4.404, 7.516], [3.096, 8.423, 8.97], [3.022, 7.476, 11.469], [4.779, 7.23, 7.189], [6.358, 0.833, 6.336], [9.406, 1.507, 10.676], [8.28, 4.0, 5.506], [10.03, 7.358, 5.793], [0.396, 3.266, 5.408], [7.738, 0.859, 7.235], [6.405, 4.089, 10.181], [0.888, 8.255, 5.667], [6.811, 3.658, 6.098], [9.897, 8.089, 10.839], [5.507, 1.621, 9.575], [4.859, 0.7, 7.052], [10.332, 3.851, 8.987], [0.998, 3.016, 18.297], [8.753, 1.465, 14.738], [3.263, 0.778, 7.487], [5.778, 3.153, 8.967], [3.308, 4.83, 10.709], [3.914, 7.117, 8.532], [10.159, 9.804, 7.37], [2.01, 2.654, 15.408], [6.037, 6.415, 6.547], [4.265, 3.652, 8.514], [0.837, 3.646, 14.932], [8.063, 2.392, 10.989], [1.457, 4.038, 8.998], [4.086, 6.262, 11.197], [0.844, 1.93, 6.213], [7.196, 6.24, 7.706], [6.655, 10.052, 5.355], [10.175, 5.834, 5.226], [3.568, 9.998, 10.941], [9.1, 4.59, 9.818], [2.39, 1.992, 6.776], [0.932, 8.666, 10.444], [4.11, 0.991, 10.32], [7.415, 8.677, 5.749], [9.37, 8.995, 12.032], [10.206, 5.384, 13.704], [3.08, 1.068, 9.07], [9.21, 0.554, 7.882], [8.287, 7.394, 8.124], [0.561, 5.236, 15.075], [6.299, 2.237, 5.492], [8.869, 8.301, 5.105], [2.576, 8.707, 10.487], [10.222, 1.77, 7.413], [6.023, 2.744, 13.916], [9.908, 1.013, 12.1], [7.938, 3.995, 10.79], [7.6, 8.695, 7.392], [9.052, 0.417, 9.493], [2.43, 9.941, 7.016], [9.063, 6.018, 12.762], [2.792, 5.47, 20.241], [6.424, 7.92, 19.458], [6.108, 5.509, 20.166], [6.238, 9.01, 23.884], [6.194, 4.282, 18.463], [2.594, 7.972, 19.779], [2.739, 9.013, 23.886], [9.501, 2.711, 19.634], [9.715, 7.683, 18.985], [9.863, 0.975, 16.535], [8.162, 0.424, 17.856], [4.484, 6.607, 21.881], [9.973, 5.628, 16.248], [3.294, 2.451, 14.379], [4.482, 2.61, 23.458], [9.736, 6.571, 23.842], [0.986, 9.332, 22.072], [2.736, 3.758, 23.895], [8.004, 5.305, 18.31], [6.234, 1.317, 23.828], [6.417, 3.617, 16.553], [2.736, 10.447, 22.352], [0.978, 1.362, 21.872], [6.238, 10.448, 22.355], [4.482, 1.357, 21.872], [1.675, 8.096, 16.962], [9.737, 10.452, 22.358], [9.738, 9.015, 23.89], [9.796, 5.437, 20.242], [4.487, 9.33, 22.066], [7.986, 1.361, 21.876], [4.488, 7.864, 23.462], [0.834, 1.547, 19.754], [8.067, 1.248, 19.722], [0.984, 2.61, 23.462], [2.69, 4.075, 18.636], [6.231, 3.758, 23.885], [0.979, 6.779, 19.795], [8.018, 6.725, 19.753], [9.887, 4.25, 18.26], [7.989, 7.864, 23.463], [7.154, 9.836, 13.427], [6.234, 5.198, 22.361], [2.735, 5.199, 22.368], [4.457, 6.992, 19.637], [9.22, 2.947, 16.835], [0.987, 7.866, 23.467], [9.734, 1.319, 23.833], [1.139, 5.517, 18.264], [2.742, 0.229, 20.184], [4.405, 0.548, 18.024], [9.736, 5.201, 22.369], [7.989, 6.61, 21.88], [3.267, 6.92, 16.485], [9.747, 0.22, 20.333], [6.207, 0.217, 20.139], [7.987, 4.084, 22.075], [7.99, 9.332, 22.07], [4.516, 3.113, 18.453], [2.736, 6.571, 23.838], [9.934, 6.607, 11.525], [2.732, 1.316, 23.823], [0.985, 4.085, 22.08], [6.239, 6.568, 23.833], [9.095, 10.303, 13.515], [9.8, 9.677, 15.363], [4.482, 4.081, 22.07], [7.984, 2.612, 23.462], [9.734, 3.761, 23.894], [4.467, 1.533, 19.79], [4.23, 5.664, 18.015], [0.982, 6.612, 21.884], [9.801, 7.881, 16.729], [2.881, 3.351, 16.61], [10.418, 2.492, 9.897], [1.235, 1.295, 15.738], [5.497, 0.687, 13.503], [1.983, 5.962, 15.22], [7.989, 3.419, 15.024], [8.076, 6.86, 13.694], [6.567, 8.012, 14.685], [7.542, 8.188, 16.578], [2.586, 9.65, 18.239], [2.69, 2.677, 20.074], [4.785, 2.13, 16.339], [4.569, 7.434, 15.2], [5.415, 0.163, 15.519], [0.654, 0.338, 18.12], [4.329, 8.231, 17.913], [6.656, 2.731, 19.552], [6.245, 9.533, 17.827], [4.364, 3.689, 12.845]]}, "structure_after_r2SCAN": {"cell_angstrom": [10.5, 10.5, 29.0], "elements": "Si O O Si O O Si O O O O O O O O O O O Si Si O Si O O O O Si Si O O Si O O Si Si O Si O Si Si O O O O Si Si O O O O O O O Si Si O O O Si Si Si O O Si O O O Si O O O Si O O O O Hf O O O O Hf O O O O Hf O O O O O O Hf O Hf O O Hf O O O O Hf Hf Hf Hf Hf O Hf Hf Hf Hf O Hf Hf Hf O Hf O O O O Hf O Hf O O O O O O O O O O Hf O O Hf O Hf O O Gd O O O Gd O Gd O Gd O Gd O Gd O O O O O Gd Gd", "tags": "00100110100011011001000010011011101100100111100001101101110010010111010111121121111211222212122221221222112121112122112211122111221212221122211211111111111111111111", "positions_angstrom": [[9.808, 4.388, 5.901], [6.827, 3.411, 7.695], [8.088, 4.819, 12.177], [0.954, 9.727, 6.348], [6.502, 7.398, 5.352], [4.887, 6.711, 9.801], [2.972, 4.527, 9.104], [2.878, 5.903, 8.257], [8.799, 7.851, 9.577], [0.759, 0.532, 5.362], [5.803, 4.938, 5.904], [9.678, 7.114, 7.356], [4.954, 5.8, 12.474], [3.866, 2.03, 11.528], [9.866, 4.404, 7.516], [3.142, 8.447, 8.997], [3.116, 7.531, 11.49], [4.779, 7.23, 7.189], [6.358, 0.833, 6.336], [9.357, 1.52, 10.668], [8.28, 4.0, 5.506], [10.03, 7.358, 5.793], [0.396, 3.266, 5.408], [7.738, 0.859, 7.235], [6.388, 4.144, 10.135], [0.888, 8.255, 5.667], [6.811, 3.658, 6.098], [9.922, 8.105, 10.768], [5.475, 1.632, 9.579], [4.859, 0.7, 7.052], [10.332, 3.852, 8.992], [0.5, 2.889, 17.83], [8.234, 1.324, 14.457], [3.263, 0.778, 7.487], [5.774, 3.168, 8.968], [3.293, 4.895, 10.711], [3.914, 7.117, 8.532], [10.159, 9.804, 7.37], [1.679, 2.103, 15.114], [6.037, 6.415, 6.547], [4.265, 3.652, 8.514], [0.59, 3.144, 14.5], [8.024, 2.443, 10.928], [1.462, 4.028, 8.999], [4.138, 6.278, 11.195], [0.844, 1.93, 6.213], [7.196, 6.24, 7.706], [6.655, 10.052, 5.355], [10.175, 5.834, 5.226], [3.62, 10.062, 10.971], [9.098, 4.612, 9.797], [2.39, 1.992, 6.776], [0.976, 8.708, 10.462], [4.038, 1.079, 10.27], [7.415, 8.677, 5.749], [9.24, 8.961, 11.896], [10.46, 5.219, 13.319], [3.011, 1.042, 9.045], [9.21, 0.554, 7.882], [8.287, 7.394, 8.124], [0.455, 4.738, 14.773], [6.299, 2.237, 5.492], [8.869, 8.301, 5.105], [2.618, 8.747, 10.512], [10.222, 1.77, 7.413], [5.644, 2.586, 13.668], [9.746, 0.957, 12.087], [7.908, 4.043, 10.748], [7.6, 8.695, 7.392], [9.019, 0.434, 9.479], [2.43, 9.941, 7.016], [9.212, 5.977, 12.659], [2.306, 5.376, 19.781], [5.899, 7.81, 19.014], [5.632, 5.417, 19.708], [5.715, 8.951, 23.415], [5.753, 4.309, 17.964], [2.036, 7.854, 19.214], [2.217, 8.954, 23.417], [9.108, 2.592, 19.328], [9.234, 7.545, 18.464], [9.307, 0.745, 16.24], [7.702, 0.199, 17.458], [3.962, 6.548, 21.413], [9.678, 5.098, 15.742], [3.036, 1.922, 14.16], [3.96, 2.55, 22.989], [9.213, 6.512, 23.374], [0.464, 9.273, 21.604], [2.214, 3.699, 23.427], [7.577, 5.334, 17.771], [5.711, 1.258, 23.36], [5.897, 3.79, 16.011], [2.214, 10.388, 21.884], [0.456, 1.302, 21.404], [5.716, 10.389, 21.887], [3.96, 1.298, 21.403], [1.21, 7.863, 16.289], [9.215, 10.392, 21.89], [9.215, 8.956, 23.422], [9.244, 5.349, 19.803], [3.965, 9.271, 21.598], [7.464, 1.302, 21.408], [3.965, 7.804, 22.994], [0.325, 1.447, 19.331], [7.571, 1.16, 19.282], [0.461, 2.55, 22.994], [2.214, 3.937, 18.182], [5.708, 3.699, 23.417], [0.446, 6.664, 19.332], [7.536, 6.666, 19.283], [9.368, 4.062, 17.943], [7.466, 7.805, 22.994], [6.709, 9.632, 12.994], [5.712, 5.139, 21.893], [2.212, 5.14, 21.899], [3.911, 6.875, 19.189], [8.681, 2.707, 16.555], [0.464, 7.806, 22.999], [9.212, 1.26, 23.364], [0.595, 5.351, 17.877], [2.2, 0.104, 19.705], [3.873, 0.386, 17.594], [9.214, 5.142, 21.9], [7.467, 6.55, 21.412], [2.91, 6.822, 16.037], [9.229, 0.124, 19.898], [5.685, 0.28, 19.697], [7.464, 4.024, 21.607], [7.468, 9.273, 21.602], [4.147, 3.028, 18.211], [2.214, 6.511, 23.37], [10.013, 6.62, 11.408], [2.21, 1.257, 23.355], [0.463, 4.026, 21.612], [5.717, 6.509, 23.364], [8.629, 10.208, 13.292], [9.252, 9.501, 15.058], [3.959, 4.022, 21.602], [7.462, 2.553, 22.994], [9.211, 3.701, 23.426], [3.828, 1.338, 19.353], [3.737, 5.537, 17.571], [0.46, 6.553, 21.416], [9.233, 7.488, 16.083], [2.482, 2.868, 16.332], [10.401, 2.496, 9.91], [0.85, 0.79, 15.444], [4.993, 0.5, 13.262], [1.936, 5.317, 15.063], [7.678, 3.399, 14.72], [8.391, 6.828, 13.764], [6.204, 7.676, 14.085], [7.016, 7.904, 16.047], [1.976, 9.549, 17.616], [2.153, 2.576, 19.622], [4.519, 1.977, 16.078], [4.154, 7.397, 14.716], [5.208, -0.018, 15.286], [0.072, 0.208, 17.765], [3.813, 8.088, 17.456], [6.608, 2.78, 18.706], [5.772, 9.36, 17.28], [3.972, 3.693, 12.896]]}, "run_times": ["melt and quench of 2 cells with the learned potential PET-MAD, 64 runs (164 atoms): 2,354 to 4,982 s each on 4 vCPUs (AMD EPYC, Intel Xeon).", "r²SCAN relaxation in VASP, 128 runs (164 atoms): 1,077 to 14,718 s each on 16 vCPUs (AMD EPYC, Intel Xeon).", "HSE06 single point in VASP, 4 runs (164 atoms): 1,086 to 1,858 s each on 16 vCPUs (AMD EPYC)."]}